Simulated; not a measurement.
{"formula": "Ni3RhPt4", "space_group": "I4/mmm", "property": "Bader charges", "method": {"name": "r²SCAN, with Bader's analysis of the density", "program": "our DFT code", "known_error": "In our tests on over 100 crystals, our DFT code's and VASP's mean charges of an element differed by 0.01 e in the median, and by about 0.3 e at most, in perchlorates, where our DFT code's match a calculation with all the electrons."}, "notes": ["A Bader charge is not an oxidation state: in a salt it's usually smaller, and in an alloy it also counts how the atoms share the space.", "Our own script averages the atoms' charges, and gives any maximum of the density on a bond between two like atoms of a non-metal or metalloid to those atoms.", "Electrons between the atoms, as in an electride, count as an atom's unless the density has a maximum there.", "The values leave out spin–orbit coupling.", "The remaining notes are on the crystal's structure and ground state.", "r²SCAN can give a metal moments that are too large, or that the real one lacks, and can choose the wrong order."], "values": {"mean_charges_e": {"Ni": 0.45, "Rh": 0.12, "Pt": -0.37}, "mean_basin_volumes_Å3": {"Ni": 9.9, "Rh": 13.8, "Pt": 16.2}}, "structure": {"cell": {"a": 3.824, "c": 14.808}, "sites": [["Ni", "2a", 0, 0, 0], ["Ni", "4e", 0, 0, 0.249], ["Rh", "2b", 0, 0, 0.5], ["Pt", "8g", 0, 0.5, 0.1292]], "relaxed_in": "r²SCAN", "starting_structure": "a calculated one from the Alexandria database"}, "ground_state": {"method": "r²SCAN", "program": "our DFT code", "energy_above_hull_meV_per_atom": 17, "magnetic_order": "ferromagnetic"}, "run_times": {"this_property": ["Our DFT code, r²SCAN single point with Bader charges (8 atoms, 784 k-points, spin-polarised): 90 s on 4 vCPUs (AMD EPYC)."]}}